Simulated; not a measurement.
{"formula": "CrSn2F6", "space_group": "P-1", "property": "magnetic ground state among collinear orders", "method": {"name": "r²SCAN+U+rVV10 (U = 1 eV on Cr)", "program": "dft", "known_error": "On oxides and halides with a U in our tests, it told rightly whether a magnet has a net moment or is an antiferromagnet in 158 of 184, missed measured ordered moments by 0.3 μB on average, and gave an order to 10 of 11 that really have none. Its competing phases and elements may have used any of our builds. Put on one zero, their energies agreed within 0.13 meV per atom in nine of ten, but about one magnetic run in fifty ended in another state."}, "notes": ["The moments are spins alone, and a site's is that within a sphere whose radius is about 0.4 of its atom's shortest bond.", "The values with spin–orbit coupling rest on a further run, with no atom moved and the spins started along c. All the others leave it out.", "In our tests on five chlorides and bromides, the gap in r²SCAN with a U was up to 1.5 eV too narrow. We have tested no fluoride, whose gap may be several eV too narrow."], "caution": "Some of these results are doubtful; see the notes after them.", "values": {"magnetic_order": "antiferromagnetic", "kind_of_order_is_decided_in_this_method": false, "net_moment_μB_per_formula_unit": 0.0, "site_moments_μB": {"Cr": [3.01, -3.01]}, "with_spin_orbit": {"sizes_of_spin_moments_μB": {"Cr": 3.01}}, "without_it_on_the_same_k_points": {"sizes_of_spin_moments_μB": {"Cr": 3.01}}, "list_of_orders": [{"order": "the ground state's order (spins opposed in all of the Cr–Cr pairs at 4.33 Å, all at 5.30 Å and all at 6.58 Å)", "energy_meV_per_magnetic_atom": -0.7}, {"order": "spins opposed in all of the Cr–Cr pairs at 4.33 Å, all at 5.30 Å and none at 6.58 Å", "energy_meV_per_magnetic_atom": -0.6}, {"order": "spins opposed in none of the Cr–Cr pairs at 4.33 Å, none at 5.30 Å and all at 6.58 Å", "energy_meV_per_magnetic_atom": -0.4}, {"order": "spins opposed in all of the Cr–Cr pairs at 4.33 Å, none at 5.30 Å and all at 6.58 Å", "energy_meV_per_magnetic_atom": -0.3}, {"order": "parallel spins", "energy_meV_per_magnetic_atom": 0}]}, "structure": {"cell": {"a": 4.333, "b": 5.299, "c": 6.578, "alpha": 111.66, "beta": 98.27, "gamma": 91.94}, "sites": [["Cr", "1a", 0, 0, 0], ["Sn", "2i", 0.3865, 0.3245, 0.6703], ["F", "2i", 0.2232, 0.3261, 0.2355], ["F", "2i", 0.303, 0.7743, 0.0847], ["F", "2i", 0.2857, 0.8573, 0.5387]], "relaxed_in": "r²SCAN+U+rVV10 (U = 1 eV on Cr)", "starting_structure": "a calculated one from the Alexandria database"}, "ground_state": {"method": "r²SCAN+U+rVV10", "program": "dft", "energy_above_hull_meV_per_atom": 110}, "notes_on_the_results": {"notes": ["A second start reached a lower form with another magnetic state, so the kind of order isn't decided.", "By their coarse meshes of k-points, the list's energies can be several meV off.", "The lowest orders that were compared lie within 1 meV per magnetic atom of each other, so in this method the crystal would order only below about 10 K, if at all, unless other pairs of spins couple more strongly.", "Started from a learned potential's guess instead, DFT relaxes the crystal into another form, with space group P-1 and 15.39 Å³ per atom, which is 16 meV per atom lower, and which the energy above the hull doesn't count. That form is ferromagnetic, with moments of up to 3.09 μB within atomic spheres.", "Spins are opposed in all of the Cr–Cr pairs at 4.33 Å and in all at 5.30 Å. The spins form alternating (1 1 −1) layers, 3.3 Å apart.", "This is the lowest state found from 12 collinear starts. The list's distances and energies, per Cr, are from rougher runs with fewer k-points, on the structure relaxed from parallel spins. With the full k-points, and relaxed only where that promised a gain, this state lies 0.7 meV per Cr below parallel spins. Relaxing this order promised next to no gain, so its structure is the one to which the parallel start relaxed. The list leaves out further states, from −0.2 up.", "The electrons with a U may settle in several states, and this is the lowest that a search found in this cell."]}}